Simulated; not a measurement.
{"formula": "BaMg2Bi2", "space_group": "P-3m1", "property": "point defect", "of": {"defect": "Ba on Mg's site"}, "method": {"name": "r²SCAN+rVV10 supercell at one k-point, searched from several starting structures in PBEsol, corrected for its size, and set against HSE06's band edges", "program": "VASP 6.6.1, with our DFT code for the band edges and the permittivity, and pydefect 0.10.1 for the correction", "known_error": "This sort of defect wasn't checked systematically, but donors' levels deeper than 0.1 eV were 0.4 eV from measured ones on average, and anion vacancies' 0.6 eV; formation energies were 0.5 eV off for Schottky and Frenkel pairs, nearly all in halides, and a like calculation of neutral oxygen vacancies was 0.8 eV off."}, "notes": ["Charges from +2 to −2 were calculated, in a supercell of 50 atoms whose images lie 11.8 Å apart. There, at one mean-value k-point, away from Γ, VASP relaxed 13 defect structures with PBEsol, and then, with r²SCAN+rVV10, the best at each charge that the defect held. A relaxation stops, often at its first step in the second functional, once it is predicted to gain under 4 meV more in the first or 8 meV in the second, and that gain is counted. One that runs out of steps may have up to 50 meV left. The size correction (after Kumagai and Oba) uses a static permittivity of 15.5 to 17.2 by axis.", "An electron that might trap itself beside it wasn't sought. Only the nearest neighbours are listed, so longer bonds may be left out.", "The remaining notes are on the crystal's structure and ground state.", "The ground state's two gaps alone don't show whether spin–orbit coupling has inverted the bands.", "Without spin–orbit coupling, the gap in r²SCAN+rVV10 of a compound of Pb, Bi or Po can be far wider than the real one, as it is in PbTe and Bi₂Te₃.", "With spin–orbit coupling a gap in r²SCAN+rVV10 is usually too narrow, unless the bands are inverted, so it needn't be nearer the real one than the gap without."], "values": {"host_band_gap_eV": 1.12, "stable_charges": [0], "transition_levels": [], "formation_energy_with_fermi_level_at_valence_band_top_eV": {"0": 1.5}, "formation_energy_with_fermi_level_in_mid_gap_eV": 1.5, "growth_for_these_energies": {"favours_the_defect": "most", "chemical_potentials_from_elements_at_0_K_eV": {"Ba": -1.16, "Mg": 0.0}, "in_equilibrium_with": ["solid Ba₂MgBi₂ (structure by analogy)"]}, "opposite_growth": {"chemical_potentials_from_elements_at_0_K_eV": {"Ba": -2.41, "Mg": 0.0}, "in_equilibrium_with": ["solid Mg₃Bi₂ from the Materials Project"], "adds_to_formation_energy_eV": 1.24}}, "structure": {"cell": {"a": 4.864, "c": 8.247}, "sites": [["Ba", "1a", 0, 0, 0], ["Mg", "2d", "1/3", "2/3", 0.3778], ["Bi", "2d", "1/3", "2/3", 0.7357]], "relaxed_in": "r²SCAN+rVV10", "starting_structure": "a measured one from the Crystallography Open Database"}, "ground_state": {"method": "r²SCAN+rVV10", "program": "our DFT code", "energy_above_hull_meV_per_atom": 0, "magnetic_order": "none"}, "notes_on_the_results": {"notes": ["Aligned by the mean electrostatic potential, HSE06's valence-band top lies 0.15 eV below r²SCAN+rVV10's, and its conduction-band bottom level with r²SCAN+rVV10's, whose gap is 0.97 eV with the supercell's settings. These values leave out spin–orbit coupling, which narrows the ground state's gap by 0.59 eV. Unless it is said below, a deep level stays put while those edges move, so its depth changes by that edge's shift.", "The defect is neutral at every Fermi level, with no level in the gap.", "At a charge of 0, it has 4 Bi at 3.25 to 3.31 Å and 3 Mg at 3.62 to 3.66 Å, where Mg had 4 Bi at 2.96 Å and 3 Mg at 3.46 Å."]}, "run_times": {"this_property": ["Our DFT code, r²SCAN single point, 2 runs (5 atoms): 4 s (75 k-points) and 6 s (288 k-points) on 4 vCPUs (AMD EPYC).", "Our DFT code, r²SCAN single point with band energies, 4 runs (5 atoms): from 5 s (75 k-points, bands at 12 k-points) to 8 s (75 k-points, bands at 68 k-points) on 4 vCPUs (AMD EPYC), summing to 26 s.", "Our DFT code, HSE06 single point with band energies (5 atoms, 144 k-points, bands at 2 k-points): 38 s on 16 vCPUs (AMD EPYC).", "Our DFT code, r²SCAN DFPT Γ-point phonons, permittivity and Born charges with their ground state (5 atoms, 196 k-points, 847-point k-mesh for the density and further k-points of its own for the field's response): 57 s on 16 vCPUs (AMD EPYC).", "pydefect, finite-size charge corrections, 12 runs: 2 to 3 s each on 4 vCPUs (AMD EPYC), summing to 25 s.", "Its runs, timed or not, include those on the perfect crystal, and any on an element, but not those behind its hull of competing phases."]}}